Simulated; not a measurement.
{"formula": "UO2(SeO4)", "space_group": "P2_1/c", "property": "refractive index and optical absorption", "method": {"name": "r²SCAN by independent particles, moved to HSE06's gap, without excitons, local fields, phonons or spin–orbit coupling", "program": "dft", "known_error": "In our tests on 54 crystals with direct gaps over 1.2 eV, it missed the refractive index measured below the gap by 3% on average, while Abbe numbers were about a quarter too high, and absorption near the edge was often only half the measured."}, "notes": ["With an empty 5f shell, the real absorption can begin far under HSE06's gap. UO₃'s begins about 1 eV under it (Wei et al., Chem. Sci. 16, 6744, 2025), and uranyl salts absorb from 2.5 eV (Skrodzki et al., Sci. Rep. 8, 11629, 2018), though our HSE06 gives UO₂F₂ a gap of 5.0 eV. If p, d or f levels of uranium form a band edge, spin–orbit coupling mixes them, which can brighten a weak or forbidden transition, though not one that parity forbids. r²SCAN misplaces the f levels of uranium, so the transitions from or to them are unreliable.", "The onsets share the error of HSE06's gap.", "The remaining notes are on the crystal's structure and ground state.", "Where empty 5f levels set the gap, that in r²SCAN can be far narrower than a hybrid functional's, and we haven't tested it against measurement.", "With spin–orbit coupling a gap in r²SCAN is usually too narrow, so it needn't be nearer the real one than the gap without."], "caution": "Some of these results are doubtful; see the notes after them.", "structure": {"cell": {"a": 6.921, "b": 5.604, "c": 13.374, "beta": 104.11}, "sites": [["U", "4e", 0.1641, 0.2098, 0.3508], ["Se", "4e", 0.2972, 0.5505, 0.6121], ["O", "4e", 0.0745, 0.015, 0.7827], ["O", "4e", 0.1554, 0.7147, 0.1148], ["O", "4e", 0.1978, 0.1209, 0.0142], ["O", "4e", 0.2334, 0.5676, 0.91], ["O", "4e", 0.3235, 0.1062, 0.2183], ["O", "4e", 0.4847, 0.1413, 0.8988]], "relaxed_in": "r²SCAN", "starting_structure": "a calculated one from the Materials Project"}, "values": {"refractive_index_at_long_wavelengths": 1.83, "electronic_permittivity": 3.33, "refractive_index_at_589_nm": 1.86, "refractive_index_at_589_nm_by_polarisation": {"at 37° from a": 1.85, "at 51° from c": 1.85, "along b": 1.89}, "birefringence_at_long_wavelengths": 0.056, "birefringence_at_589_nm": 0.044, "abbe_number": 30, "onset_of_direct_absorption_at_1_per_μm_eV": 4.45, "onset_above_band_gap_eV": 0.06, "onset_of_direct_absorption_at_10_per_μm_eV": 4.62, "direct_absorption_at_589_nm_per_μm": 0, "efficiency_of_an_ideal_solar_cell_0.5_μm_thick_by_direct_absorption_percent": 0.0}, "ground_state": {"method": "r²SCAN", "program": "dft", "energy_above_hull_meV_per_atom": 0, "magnetic_order": "none"}, "notes_on_the_results": {"notes": ["Every transition is moved up by 1.80 eV, which makes the least direct gap 4.39 eV, as in HSE06. That is also its band gap.", "The transition across r²SCAN's least direct gap, at Γ, is forbidden or nearly so: its Kane energy 2|p|²/m is under 0.01 eV. No transition at that point up to 3.0 eV higher has a mean Kane energy of 1 eV.", "The polarisations' onsets lie close together: their spread, from where one reaches 1 per μm to where all do, is 0.06 eV.", "Up to 11 eV, the mean ε₂, smoothed by 0.1 eV, has peaks of 2.8 at 5.0 eV, 1.9 at 5.7 eV and 2.7 at 8.8 eV.", "Spin–orbit coupling, which is left out, narrows the least direct gap by 0.32 eV, and may move the onsets by as much.", "A uranyl group also absorbs light from about 2.5 eV (Skrodzki et al., 2018, Sci. Rep. 8, 11629), by an excitation within the group, which a band gap leaves out.", "The remaining notes are on the crystal's structure and ground state.", "The ground state's band edges weren't searched for again with spin–orbit coupling, so its gap with that may be too wide."]}, "run_times": {"this_property": ["HSE06 single point with band energies (32 atoms, 24 k-points, bands at 4 k-points): 3.5 min on 32 vCPUs (AMD EPYC).", "r²SCAN single point with independent-particle optics (32 atoms, 36 k-points, 18-point k-mesh for the optics, 284 bands, k·p interpolation between the k-points): 57 s on 16 vCPUs (AMD EPYC).", "r²SCAN single point with independent-particle optics (32 atoms, 36 k-points, 1 k-point for the optics, 101 empty bands): 24 s on 16 vCPUs (AMD EPYC).", "Together these used 2.2 vCPU-hours."]}}